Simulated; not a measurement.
{"formula": "MnF3·3H2O", "space_group": "P2_1/c", "property": "magnetic ground state among collinear orders", "method": {"name": "r²SCAN+U+rVV10 (U = 1.7 eV on Mn)", "program": "dft", "known_error": "On oxides and halides with a U in our tests, it told rightly whether a magnet has a net moment or is an antiferromagnet in 158 of 184, missed measured ordered moments by 0.3 μB on average, and gave an order to 10 of 11 that really have none. Its competing phases and elements may have used any of our builds. Put on one zero, their energies agreed within 0.13 meV per atom in nine of ten, but about one magnetic run in fifty ended in another state."}, "notes": ["The moments are spins alone, and a site's is that within a sphere whose radius is about 0.4 of its atom's shortest bond.", "A label such as Mn1 counts that element's sites, in the structure's order.", "In our tests on oxides, the gap in r²SCAN with a U missed measured ones by 0.5 eV on average, and was about as often too wide as too narrow."], "caution": "Some of these results are doubtful; see the notes after them.", "values": {"magnetic_order": "ferromagnetic", "kind_of_order_is_decided_in_this_method": false, "net_moment_μB_per_formula_unit": 4.0, "magnetisation_T": 0.39, "site_moments_μB": {"Mn1": 3.25, "Mn2": 3.29}, "list_of_orders": [{"order": "parallel spins", "energy_meV_per_magnetic_atom": 0}, {"order": "spins opposed in none of the Mn1–Mn2 pairs at 4.91 Å, none at 5.41 Å, half of the Mn1–Mn1 pairs at 5.65 Å and half of the Mn2–Mn2 pairs at 5.65 Å", "energy_meV_per_magnetic_atom": 0.1}, {"order": "spins opposed in none of the Mn1–Mn2 pairs at 4.91 Å, all at 5.41 Å, half of the Mn1–Mn1 pairs at 5.65 Å and half of the Mn2–Mn2 pairs at 5.65 Å", "energy_meV_per_magnetic_atom": 0.1}, {"order": "spins opposed in all of the Mn1–Mn2 pairs at 4.91 Å, all at 5.41 Å, none of the Mn1–Mn1 pairs at 5.65 Å and none of the Mn2–Mn2 pairs at 5.65 Å", "energy_meV_per_magnetic_atom": 3.5}]}, "structure": {"cell": {"a": 8.271, "b": 9.441, "c": 6.194, "beta": 95.83}, "sites": [["Mn", "2a", 0, 0, 0], ["Mn", "2d", 0.5, 0, 0.5], ["O", "4e", 0.0156, 0.1011, 0.304], ["O", "4e", 0.2115, 0.0945, 0.9375], ["O", "4e", 0.3819, 0.7019, 0.908], ["H", "4e", 0.0219, 0.698, 0.1772], ["H", "4e", 0.1176, 0.0894, 0.3976], ["H", "4e", 0.2455, 0.0796, 0.791], ["H", "4e", 0.3072, 0.0766, 0.0421], ["H", "4e", 0.2899, 0.6877, 0.7993], ["H", "4e", 0.4412, 0.7829, 0.8575], ["F", "4e", 0.111, 0.6459, 0.6365], ["F", "4e", 0.2958, 0.0695, 0.5471], ["F", "4e", 0.4686, 0.0623, 0.2141]], "relaxed_in": "r²SCAN+U+rVV10 (U = 1.7 eV on Mn)", "starting_structure": "a measured one from the Crystallography Open Database"}, "ground_state": {"method": "r²SCAN+U+rVV10", "program": "dft", "energy_above_hull_meV_per_atom": 0}, "notes_on_the_results": {"notes": ["By their coarse meshes of k-points, the list's energies can be several meV off.", "Its volume ends 6% smaller than in the measured structure from which it began. The calculation leaves out thermal and zero-point expansion.", "The magnetic order is undecided, since the lowest states are too close to rank with confidence. One of them has opposed spins and no net moment, and the values are for another.", "This is the lowest state found from 18 collinear starts. The list's distances and energies, per Mn, are from rougher runs with fewer k-points, on the structure relaxed from parallel spins. With the full k-points, and relaxed only where that promised a gain, the best other state of short period (spins opposed in none of the Mn1–Mn2 pairs at 4.91 Å, none at 5.41 Å, all of Mn1–Mn1 at 5.65 Å and all of Mn2–Mn2 at 5.65 Å) lies 0.1 meV per Mn higher. An order that turns over less often, as with two layers up and two down, or unevenly, as with one spin in four, lies closer to parallel spins, at +0.1 meV per Mn with the full k-points, but isn't counted as the best other state. The list leaves out further states, from +0.1 up.", "The electrons with a U may settle in several states, and this is the lowest that a search found in this cell."]}}